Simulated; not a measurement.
{"molecule": "Y(OH)3", "what": "The cross section and rate for the ionisation of trihydroxoyttrium by electrons, with its polarisability, in the gas", "formula": "H3O3Y", "ligands": {"OH": "hydroxo"}, "about": "Each species is calculated as one molecule in vacuum, in its lowest form found. Molecules are chosen to fill series, and some have never been made.", "series": ["The ions of M(OH)3, in the gas", "The ions of YX3, in the gas", "The ions of YH₃₋ₙ(OH)ₙ, in the gas", "The ions of YMe₃₋ₙ(OH)ₙ, in the gas", "The ions of YEt₃₋ₙ(OH)ₙ, in the gas", "The ions of YI₃₋ₙ(OH)ₙ, in the gas", "The ions of Y(NMe2)₃₋ₙ(OH)ₙ, in the gas", "The ions of Y(OH)ₙ, in the gas", "The ions of Y(OH)₃₋ₙ(OEt)ₙ, in the gas"], "method": {"structure": "The lowest form found of the neutral, a singlet, from starts that the learned potential OrbMol-v2 proposed. It was relaxed in ωB97X-D3(BJ), in PySCF.", "cross_section": "The binary-encounter-Bethe (BEB) model of Kim and Rudd (Phys. Rev. A 50, 3954), a formula with no fitted constant, on the binding and kinetic energies of Hartree–Fock orbitals from PySCF 2.15.1. Those are in def2-TZVP. The level with the largest share (100%) of the orbital that ωB97X-D3(BJ)'s ion lacks is moved to ωB97M-V's vertical ionisation energy, as is any that lies above that, and the others keep Hartree–Fock's energies, which are often too deep. The rates depend strongly on those levels, so they're rougher than the peak. It's the total over all the ions that a collision gives, but leaves out excitation followed by autoionisation. Orbitals of like energies are listed together. Atoms beyond Ne have that basis uncontracted, and SBKJC core potentials, after Huo and Kim (Chem. Phys. Lett. 319, 576). Ionisation from those cores is left out.", "on_G₀W₀'s_levels": "The same sum, on ωB97X-D3(BJ)'s orbitals in that basis, with their binding energies from PySCF's G₀W₀ (density-fitted, by analytic continuation), and with no level moved. Each estimates a band of the photoelectron spectrum, without spin–orbit coupling, though beyond about 20 eV a real band often breaks up into satellites. Levels that DFT puts deeper than 40 eV only keep DFT's energies, and are marked so. A level's make-up is Löwdin's, in the free atoms' orbitals.", "dipole_and_polarisability": "ωB97M-V without its VV10 term, in PySCF, with all electrons in x2c-TZVPPall and diffuse functions. The polarisability is the electronic part alone, from the dipole in small static fields."}, "checks_against_measurements": ["On 1 measured peak cross section of a transition metal's compound, BEB on Hartree–Fock's levels is off by 0.30 Å² (2.0%), but that is too few to judge. BEB on G₀W₀'s levels is off by 9.7%.", "The rates, and the cross sections away from the peak, aren't checked.", "On 23 measured first photoelectron bands of transition metals' compounds (mostly closed shells), G₀W₀ is off by a mean of 0.25 eV (2.6%) and at most 0.7 eV, which passes the limit of 5% that was set beforehand. Their deeper levels aren't checked.", "On 16 measured polarisabilities (of hydrides, halides, three metallocenes and OsO4), ωB97M-V is off by a mean of 0.31 Å³ (3.6%), which passes the limit of 6% that was set beforehand, as do its trends. It had no case like this one, so this counts as unchecked."], "vertical_ionisation_energy_eV": {"ωB97M-V": 10.56, "PBE0-D3(BJ)": 9.93, "r²SCAN-D4": 9.5, "B2GP-PLYP-D3(BJ)": 10.36, "CCSD(T)": 10.7}, "Hartree–Fock_orbitals_[binding_eV,kinetic_eV,electrons]": [[12.1, 57.3, 4, "moved to the ionisation energy"], [12.5, 55.0, 8], [16.6, 55.3, 4], [17.3, 52.4, 2], [32.2, 62.8, 4], [33.9, 73.4, 2], [35.0, 36.6, 2], [36.6, 47.0, 4], [60.2, 24.3, 2], [557.7, 794.4, 6]], "BEB_cross_section_Å²": {"12 eV": 0.231, "15 eV": 1.28, "20 eV": 3.23, "30 eV": 6.03, "50 eV": 8.72, "70 eV": 9.65, "100 eV": 9.81, "200 eV": 8.32, "500 eV": 5.14, "1000 eV": 3.18}, "its_peak": {"eV": 90, "Å²": 9.85}, "BEB_rate_coefficient_for_Maxwellian_electrons_m³_per_s": {"kT = 2 eV": {"value": 1.8e-16, "with_the_methods'_highest_and_lowest_ionisation_energies": [1.7e-16, 2.9e-16]}, "kT = 3 eV": {"value": 1.6e-15, "with_the_methods'_highest_and_lowest_ionisation_energies": [1.6e-15, 2.2e-15]}, "kT = 5 eV": {"value": 1.1e-14, "with_the_methods'_highest_and_lowest_ionisation_energies": [1.1e-14, 1.4e-14]}, "kT = 10 eV": {"value": 6.1e-14, "with_the_methods'_highest_and_lowest_ionisation_energies": [6.1e-14, 6.8e-14]}}, "on_G₀W₀'s_levels": {"G₀W₀_levels_[binding_eV,kinetic_eV,electrons,make-up]": [[10.7, 58.6, 4, "98% O 2p"], [11.1, 55.4, 8, "88% O 2p"], [15.2, 57.1, 4, "68% O 2p"], [15.9, 53.9, 2, "71% O 2p"], [28.5, 70.7, 4, "61% O 2s"], [29.3, 74.0, 2, "74% O 2s"], [32.7, 38.5, 6, "86% Y 4p"], [53.2, 24.4, 2, "98% Y 4s", "DFT's"], [521.4, 793.9, 6, "100% O 1s", "DFT's"]], "BEB_cross_section_Å²": {"12 eV": 0.448, "15 eV": 1.8, "20 eV": 4.11, "30 eV": 7.12, "50 eV": 10.1, "70 eV": 11.0, "100 eV": 11.1, "200 eV": 9.28, "500 eV": 5.69, "1000 eV": 3.51}, "its_peak": {"eV": 86, "Å²": 11.2}, "BEB_rate_coefficient_for_Maxwellian_electrons_m³_per_s": {"kT = 2 eV": 2.6e-16, "kT = 3 eV": 2.3e-15, "kT = 5 eV": 1.5e-14, "kT = 10 eV": 7.4e-14}, "agreement": "Its first level, at 10.64 eV, is 1% above ωB97M-V's vertical ionisation energy. Its peak is 13% above that on Hartree–Fock's levels, and its rate at kT = 3 eV is 38% above theirs."}, "in_ωB97M-V": {"dipole_moment_D": 0.01, "mean_polarisability_Å³": 7.29}, "atoms_in_ωB97X-D3(BJ)_Å": "Y 0.000 0.000 0.000; O -0.653 0.624 -1.826; H -0.960 0.920 -2.677; O 1.748 0.723 0.755; H 2.567 1.061 1.105; O -1.096 -1.342 1.072; H -1.608 -1.967 1.576", "run_times": ["ωB97X-D3(BJ) relaxations of a neutral species, with its vibrations, and its single points in four functionals and with spin–orbit coupling, and its ions at that structure, its Hartree–Fock orbitals and its dipole in small fields, in PySCF (7 atoms): 313 s on 4 vCPUs (AMD EPYC).", "ωB97X-D3(BJ) single points of a neutral and its cation, with the neutral's Hartree–Fock orbitals and G0W0 levels, in PySCF (7 atoms): 31 s on 4 vCPUs (AMD EPYC)."]}